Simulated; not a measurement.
{"film": "amorphous InGaZnO₄ of low density (5.53 g/cm³)", "defect": "an oxygen vacancy", "series": "Oxygen vacancies in amorphous InGaZnO₄ of low density (5.53 g/cm³), from site to site", "method": "Plane-wave PAW DFT in our DFT code, at the one k-point (¼, ¼, ¼) and at the film's own fixed lattice. r²SCAN found the structures, with the middle of a smooth cutoff at 330 eV in the searches and then at 540 eV. HSE06, DD-PBE0 and HISS are single points at those structures, at 510 eV. DD-PBE0 has 1/ε∞ = 0.292 of exact exchange, by the film's calculated ε∞, and HISS is a double range-separated hybrid. An even number of electrons was relaxed without spin, and then tested for a lower magnetic state in r²SCAN, but in the hybrids only at saddles with a narrow gap. \"HSE06, relaxed\" is no single point, but has each structure converged again in HSE06. At each charge DFT relaxed starting structures about the site, and for a full shell that stayed there a learned potential proposed more. The lowest form at the site was taken, which needn't be the lowest in the cell. Where hops were searched, it then settled, step by step, into any lower minimum that it reaches with its electrons kept, either over less than 0.2 eV or, if that minimum is no hop away, by a way no higher than its lowest hop. Values are for the settled form unless they say otherwise. A vacancy lies at that O site of the perfect film which is left over when all O are matched to those by the least movement, so it can move while trapped electrons stay on some of the same metals. An ionised one often settles at another site, and its main level then includes that move. Annealing, which wasn't done, would let an ionised one find lower sites and the glass close up further about it, and so raise its levels. A formation energy has the Fermi level at the conduction edge, counts O from ½O₂ and H from ½H₂ at rest, and has Kumagai and Oba's correction for a charge's images. A level (q/q′) is the Fermi level at which those charges tie. Levels are counted from the same method's conduction edge in the perfect cell, with its atoms at rest, so a negative one is in the gap and a positive one in the band. That edge is at Γ, from a 2×2×2 mesh. Electrons that spread over more than a quarter of the atoms are the band's, and give no value. Atoms' shares and charges, lengths and harmonic wavenumbers are r²SCAN's. A free energy adds the ideal gas and three modes for each atom that comes or goes, and no other change in the film's vibrations or edges. To see whether the glass itself had relaxed, each full shell's form was undone, with any missing O put back in the best of up to 25 holes. A form one hop away wasn't, and may include such a gain. It's the end of one of the lowest few hops, and others may end lower. In, Ga and Zn count as bonded to O within 2.65, 2.35 and 2.5 Å, and to H within 2.45, 2.2 and 2.25. A bond to O is broken or made if it passes that by 0.15 Å on both sides. Coordinates are in Å from the O, the vacant site, the H or the middle of two H.", "film's_making": "The film is modelled by 8 cubic, periodic and stoichiometric cells of 168 atoms, with no surface and no hydrogen of their own. A learned potential cooled each from a melt, at 10 K/ps from 1,900 to 700 K, in a swollen box that it then released, which left it less dense, with wider voids. r²SCAN relaxed the cells to zero pressure, though a cube keeps a shear stress of about 1 GPa, and aged them: it put a vacancy (neutral, and +2) or a proton at each O, or a hydride beside each metal atom, relaxed, undid that and relaxed again, and kept any form that was over 0.04 eV lower with no O–O or metal–metal bond. A wider search can still find lower ones. A sputtered or ALD film isn't made so, and its structure may differ.", "known_errors": "At 34 sites r²SCAN's search was repeated with twice the effort and another seed. Of their 60 forms, 49 kept their energy within 0.05 eV. Seven came out lower, by up to 0.4 eV (about 30% of r²SCAN's gap), and four higher, by up to 0.75. Forms in five compositions were relaxed again in cells eight times as large, in r²SCAN at the lower cutoff and with no new search. Some bare vacancies then gave their electrons to the band, and fell by 0.4 to 1.5 eV (30% of r²SCAN's gap or more), so the small cell can hold forms that a film wouldn't. They were all three neutral ones whose filled level lay within 0.3 eV of the conduction edge, three of 13 from there to 0.7, and seven of nine at +1 within 0.6, but none of 13 deeper forms. With electrons kept at the defect, 39 levels moved by 0.05 eV (root mean square; 4% of that gap), and 81 formation energies by 0.06, but 20 others, in which more than five atoms move over 0.5 Å, by 0.18 (15%). At the same structures, 16 r²SCAN levels differed in VASP by 0.04 eV, and 40 formation energies by 0.07 (root mean squares; 3 and 5% of the gap). From each method's conduction edge, 29 levels lay on average 0.57 eV higher in r²SCAN than in the RPA with G₀W₀'s edge, and 0.40 higher in HSE06 (19 and 14% of G₀W₀'s gap). DD-PBE0's and HISS's differed from the RPA's by 2 and 5% of it (root mean squares), though their gaps are 17% wider. Where the ionised vacancy barely stays at its site, how far it settles depends on the search. ", "lab_check": "We found no measured thermodynamic level or formation energy of this defect in an amorphous film, so those and their trends with composition are unchecked. In crystalline ZnO, each method makes the vacancy deep, with no stable +1 charge, as is observed. Its filled level's depth there was 32% (1.0 eV) less than its absorption peak's energy in HSE06, which misses our bar of 0.8 eV, and 9 to 11% less in DD-PBE0 and HISS. With no bar set, 53 neutral vacancies' filled levels in amorphous InGaZnO₄ were compared with the mean optical depths of states in two sorts of transistor, which were put down to vacancies only by comparison with DFT. On average HSE06's were 17 and 31% too shallow, DD-PBE0's 36 and 13% too deep, and HISS's within 15%. HSE06's gap of amorphous InGaZnO₄ is 21% under measured ones, and DD-PBE0's and HISS's are 8 to 9% over.", "cell": {"atoms": "In24 Ga24 Zn24 O96", "side_Å": 13.27, "film's_density_g/cm³": 5.53}, "site": "cell 6, site 156 (In3Zn), an O that was chosen at random, apart from its cell's others", "that_O_in_the_perfect_film": {"its_metals_(and_how_many_O_each_has)": "Zn at 1.98 Å (4 O), In at 2.15 Å (6 O), In at 2.40 Å (6 O), In at 2.40 Å (5 O)", "Bader_charge_e": -1.31, "electron's_potential_energy_over_the_mean_at_O_eV": 0.37, "atoms_within_3.5_Å_xyz": "O 0.00 0.00 0.00; Zn 1.08 -1.50 -0.71; In 0.81 1.73 -0.98; In -0.56 -1.66 1.63; In -2.16 0.90 0.51; O -1.22 2.44 -0.57; O -0.52 -2.73 -0.24; O 1.72 2.06 0.94; In 0.48 1.39 2.47; O -2.49 -0.98 1.29; O 1.60 -2.25 1.13; O 0.24 -0.51 3.15; O -1.41 2.20 2.04; O 2.80 0.93 -1.53"}, "cell's_gap_eV": {"r²SCAN": 1.4, "HSE06": 2.57, "DD-PBE0": 3.68, "HISS": 3.44, "HSE06, relaxed": 2.65}, "calculated_static_permittivity_in_the_correction": 11.0, "charges": [{"charge": "+2", "starting_structures": "26, of which 1 went to another place or bonding", "film's_change": {"furthest_move": "Zn by 1.71 Å", "move_over_0.5_Å": "2 Zn, 5 O, 1 In and 1 Ga", "bonds_broken": "3 In–O, 1 Ga–O and 2 Zn–O", "bonds_made": "1 In–O, 1 Ga–O and 3 Zn–O"}, "atoms_within_3.5_Å_xyz": "O -1.02 1.14 -0.73; In 1.00 1.67 -1.09; In -0.61 -1.63 1.67; O -0.49 -2.54 -0.16; O 1.48 2.09 0.85; In -2.48 1.05 0.77; O -2.59 -0.95 1.28; O 0.38 -0.51 3.02; O 1.87 -2.27 1.08; In 1.68 1.08 2.62; O 2.96 0.87 -1.54", "formation_energy_eV": {"r²SCAN": 2.17, "HSE06": 2.38, "DD-PBE0": 3.36, "HISS": 3.28, "HSE06, relaxed": 2.45}, "of_which_the_images'_correction_in_r²SCAN_eV": 0.44}, {"charge": "+1", "starting_structures": "3, of which 2 gave electrons to the conduction band", "trapped_electrons": {"of_the_highest_filled_level": "In with 4 O has 20% (and gains 0.36 e), Zn with 3 O has 18% (and gains 0.21 e)", "closest_of_those_metals": "In–Zn at 2.91 Å, against 3.26 in the perfect film"}, "film's_change": {"furthest_move": "O by 1.29 Å", "move_over_0.5_Å": "1 O and 1 In", "bonds_broken": "1 In–O and 1 Zn–O"}, "trapped_electrons'_Kohn–Sham_level_eV": {"r²SCAN": -0.62, "HSE06": -1.15, "DD-PBE0": -2.11, "HISS": -1.65, "HSE06, relaxed": -1.24}, "formation_energy_eV": {"r²SCAN": 3.08, "HSE06": 3.01, "DD-PBE0": 3.51, "HISS": 3.51, "HSE06, relaxed": 3.04}, "of_which_the_images'_correction_in_r²SCAN_eV": 0.14}, {"charge": "0", "starting_structures": "38, of which 9 gave electrons to the conduction band", "trapped_electrons": {"of_the_highest_filled_level": "Zn with 3 O has 20% (and gains 0.42 e), In with 4 O has 20% (and gains 0.63 e)", "closest_of_those_metals": "Zn–In at 2.57 Å, against 3.26 in the perfect film"}, "film's_change": {"furthest_move": "O by 0.95 Å", "move_over_0.5_Å": "1 O and 2 In", "bonds_broken": "1 In–O"}, "atoms_within_3.5_Å_xyz": "In 0.83 1.02 -1.04; O -1.21 1.51 -0.59; Zn 1.14 -1.51 -0.74; In -0.62 -1.70 1.70; O -0.59 -2.49 -0.26; O 1.61 1.97 0.79; In -2.54 1.05 0.86; In 0.46 1.51 2.45; O 1.53 -2.27 1.14; O -2.50 -0.88 1.52; O 0.27 -0.43 3.05; O -1.46 2.38 2.08", "trapped_electrons'_Kohn–Sham_level_eV": {"r²SCAN": -0.52, "HSE06": -1.08, "DD-PBE0": -2.02, "HISS": -1.52, "HSE06, relaxed": -1.19}, "formation_energy_eV": {"r²SCAN": 2.84, "HSE06": 2.49, "DD-PBE0": 2.53, "HISS": 2.68, "HSE06, relaxed": 2.49}}], "level_(+2/0)_from_the_conduction_edge_eV": {"r²SCAN": 0.34, "HSE06": 0.05, "DD-PBE0": -0.41, "HISS": -0.3, "HSE06, relaxed": 0.02}, "stable_charge_at_the_conduction_edge,_before_any_hop": {"r²SCAN": "+2", "HSE06": "+2", "DD-PBE0": "0", "HISS": "0", "HSE06, relaxed": "+2"}, "those_methods_agree_on_it": false, "levels_with_every_charge_at_the_chosen_site_eV": {"(+2/+1)": {"r²SCAN": 0.91, "HSE06": 0.62, "DD-PBE0": 0.15, "HISS": 0.23, "HSE06, relaxed": 0.59}, "(+1/0)": {"r²SCAN": -0.24, "HSE06": -0.52, "DD-PBE0": -0.97, "HISS": -0.83, "HSE06, relaxed": -0.55}}, "correlation_energy_U_there,_the_second_electron's_level_less_the_first's_eV": {"r²SCAN": -1.15, "HSE06": -1.14, "DD-PBE0": -1.12, "HISS": -1.06, "HSE06, relaxed": -1.14}, "notes": ["At charge +2, the film doesn't go back once the defect is undone, but in r²SCAN stays 0.10 eV over where it began.", "At charge 0, r²SCAN's search found a way under 0.2 eV high on which it gives electrons to the conduction band."], "note_on_the_runs": "A run of rough relaxations has up to four, with the time of all and the steps of the longest.", "run_times": ["rough r²SCAN relaxations of a search, in our DFT code, 29 runs (167 to 168 atoms): 55 to 689 s each on 8 vCPUs (AMD EPYC, Intel Xeon).", "relaxations with a learned potential, and not DFT, 2 runs (167 atoms): 4 to 6 s each on one shared H100.", "r²SCAN relaxation and single point, in our DFT code, 5 runs (167 to 168 atoms): 211 to 495 s each on 8 vCPUs (AMD EPYC).", "single points in HSE06, DD-PBE0, HISS, with the search for lower states, in our DFT code, 4 runs (167 to 168 atoms): 39 to 153 s each on one H200.", "HSE06 relaxation and single point, in our DFT code, 4 runs (167 to 168 atoms): 20 to 60 s each on one H200.", "rough r²SCAN relaxations of a search, in our DFT code (167 atoms): 341 s on 4 vCPUs (AMD EPYC).", "the molecule O₂ in each method, in our DFT code (2 atoms): 229 s on 8 vCPUs (AMD EPYC).", "r²SCAN force constants by finite differences, in our DFT code (168 atoms): 321 s on 8 vCPUs (AMD EPYC).", "single points in r²SCAN, HSE06, DD-PBE0, HISS, with the search for lower states, in our DFT code (168 atoms): 166 s on one H200.", "single points in HSE06, with the search for lower states, in our DFT code (168 atoms): 36 s on one H200."]}